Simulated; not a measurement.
{"formula": "La2GaSi", "space_group": "Amm2", "property": "relaxed structure and formation energy", "method": {"name": "r²SCAN", "program": "dft", "known_error": "On alloys and other crystals with few anions or none in our tests, it missed measured formation enthalpies by 0.05 eV per atom and volumes by 1.5% on average. Its competing phases and elements may have used any of our builds. Put on one zero, their energies agreed within 0.13 meV per atom in nine of ten, but about one magnetic run in fifty ended in another state."}, "notes": ["A learned potential took the relaxation's first steps, and DFT finished it. No distortion of lower symmetry was looked for, except any that an order of spins or orbitals brings, so the crystal may be unstable against one.", "The hull is built from a list of measured and predicted phases of these elements, in the same method. Most of those were relaxed by a learned potential and then loosely by DFT, which in a few left the potential's cell as it was.", "The states at the Fermi level are averaged over about 0.1 eV.", "A label such as La1 counts that element's sites, in the structure's order.", "The formation energy is relative to double hcp La, α-Ga and diamond Si.", "r²SCAN can give a metal moments that are too large, or that the real one lacks, and can choose the wrong order."], "caution": "Some of these results are doubtful; see the notes after them.", "values": {"formation_energy_eV_per_atom": -0.781, "energy_above_hull_meV_per_atom": 0, "cohesive_energy_eV_per_atom": 4.62, "band_gap_eV": 0.0, "states_at_fermi_level_per_eV_per_atom": 0.5, "unenhanced_sommerfeld_coefficient_mJ_per_K2_per_mol_of_atoms": 1.18, "density_g_per_cm3": 5.76, "volume_Å3_per_atom": 27.08, "magnetic_order": "ferromagnetic", "kind_of_order_is_decided_in_this_method": false, "net_moment_μB_per_formula_unit": 1.01, "dimensions_of_bonding": 3, "is_polar": true, "nearest_neighbours_Å": {"Ga–Si": 2.57, "La–Ga": 3.2, "La–Si": 3.2}, "neighbours": {"La1": "4 Si at 3.20 Å, 3 Ga (2 at 3.30 and 1 at 3.35 Å) and 6 La (2 at 3.85 and 4 at 3.96 Å)", "La2": "4 Ga at 3.20 Å, 3 Si (2 at 3.31 and 1 at 3.33 Å) and 6 La (2 at 3.85 and 4 at 3.96 Å)", "Ga": "2 Si at 2.57 Å (107° apart) and 7 La (4 at 3.20, 2 at 3.30 and 1 at 3.35 Å)", "Si": "2 Ga at 2.57 Å (107° apart) and 7 La (4 at 3.20, 2 at 3.31 and 1 at 3.33 Å)"}, "lowest_mixture_of_other_formulas": [{"formula": "La4Si3", "space_group": "I-43d", "share_of_atoms": 0.5, "formation_energy_eV_per_atom": -0.762, "structure_is_by_analogy": true}, {"formula": "La4Ga3Si", "space_group": "Pmm2", "share_of_atoms": 0.286, "formation_energy_eV_per_atom": -0.733, "structure_is_from": "Alexandria"}, {"formula": "LaGa2", "space_group": "P6/mmm", "share_of_atoms": 0.214, "formation_energy_eV_per_atom": -0.819, "structure_is_from": "the Materials Project"}], "energy_above_that_mixture_meV_per_atom": -15}, "structure": {"cell": {"a": 4.14, "b": 4.57, "c": 11.452}, "sites": [["La", "2a", 0, 0, 0], ["La", "2b", 0.5, 0, 0.2835], ["Ga", "2a", 0, 0, 0.7074], ["Si", "2b", 0.5, 0, 0.5739]], "relaxed_in": "r²SCAN", "before_relaxation": {"source": "a guess, made by putting other elements into a structure that a learned potential had relaxed, and scaling its cell", "space_group": "Amm2", "cell": {"a": 4.162, "b": 4.561, "c": 11.321}, "sites": [["La", "2a", 0, 0, 0], ["La", "2b", 0.5, 0, 0.2838], ["Ga", "2a", 0, 0, 0.7071], ["Si", "2b", 0.5, 0, 0.5726]]}}, "notes_on_the_results": {"notes": ["Another structure of this formula, one from Alexandria in space group P2_1/m, lies 1 meV per atom below the crystal, which counts as a tie, and has nearly the same volume.", "The magnetic order is undecided, since a rougher run with opposed spins, which are slight within the atomic spheres, ended near or below parallel spins and wasn't followed up."]}, "run_times": {"relaxation_and_ground_state": ["The learned potential PET-MAD, first guess at the structure, which DFT may not use (4 atoms): 12 s on 4 vCPUs (AMD EPYC).", "r²SCAN single point, 10 runs: from 17 s (4 atoms, 90 k-points, spin-polarised) to 56 s (8 atoms, 162 k-points, spin-polarised, light settings) on 4 vCPUs (Intel Xeon), summing to 5.5 min.", "r²SCAN single point, 5 runs (spin-polarised, light settings): from 15 s (8 atoms, 168 k-points) to 52 s (16 atoms, 128 k-points) on 16 vCPUs (Intel Xeon), summing to 2.4 min.", "r²SCAN relaxation, 3 runs (4 atoms): from 21 s (420 k-points, spin-polarised, 5 steps) to 89 s (1,944 k-points, spin-polarised, 6 steps) on 16 vCPUs (Intel Xeon), summing to 2.6 min.", "r²SCAN relaxation (4 atoms, 420 k-points, 5 steps): 25 s on 4 vCPUs (Intel Xeon).", "r²SCAN single point with band energies (4 atoms, 1,944 k-points, bands at 304 k-points, spin-polarised): 47 s on 16 vCPUs (Intel Xeon).", "Together these used 2.0 vCPU-hours."]}}